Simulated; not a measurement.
{"formula": "Mo3Co3C", "space_group": "Fd-3m", "property": "magnetic moments under pressure", "method": {"name": "r²SCAN, from cells of slightly less and more volume with the shape and atoms relaxed, at 0 K", "program": "dft", "known_error": "In our tests of r²SCAN on three strongly magnetic metals, the net moment's fall with pressure was within 12% of the measured one in two of them, but three times too small in YFe₂, and in 29 crystals whose d ln m/d ln V was 1 or more, another meta-GGA found no magnetic order in half, and typically differed by a factor of two in the rest."}, "notes": ["The remaining notes are on the crystal's structure and ground state.", "r²SCAN puts the magnetic metals Cr, Fe and Co too low in energy beside many of their compounds, so one that has been made can seem unstable, most of all where that element is among its competing phases.", "r²SCAN can give a metal moments that are too large, or that the real one lacks, and can choose the wrong order."], "structure": {"origin_choice": 2, "cell": {"a": 11.054}, "sites": [["Mo", "48f", 0.4282, 0.125, 0.125], ["Co", "16c", 0, 0, 0], ["Co", "32e", 0.2047, 0.2047, 0.2047], ["C", "16d", 0.5, 0.5, 0.5]], "relaxed_in": "r²SCAN", "starting_structure": "a calculated one from the Materials Project"}, "values": {"log_moment_slope_with_log_volume": 2.17, "hydrostatic_bulk_modulus_GPa": 247}, "ground_state": {"method": "r²SCAN", "program": "dft", "energy_above_hull_meV_per_atom": 60, "magnetic_order": "ferromagnetic"}, "notes_on_the_results": {"notes": ["With 2% less and more volume (steps of 0.02 in ln V), and the shape and atoms relaxed, in the same magnetic order, the pressure changes by +5.11 and −4.77 GPa, which is a bulk modulus of 247 GPa.", "The integral of the spin density's size, which is 0.95 μB per atom, changes by −4.74% when squeezed and by +3.93% when stretched, so d ln m/d ln V is 2.17. The net moment changes by −0.317 and +0.252 μB per formula unit."]}, "run_times": {"this_property": ["r²SCAN relaxation in a fixed cell, 3 runs (28 atoms, 7×7×7 k-mesh, spin-polarised): from 55 s to 58 s (both of those: 3 steps) on 16 vCPUs (AMD EPYC), summing to 2.8 min."]}}